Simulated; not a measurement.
{"formula": "Li2PdF4", "space_group": "P2_1/c", "property": "effective masses", "method": {"name": "r²SCAN without spin–orbit coupling or phonons, as the bare bands' conductivity masses, averaged over each edge's carriers at 300 K", "program": "The DFT code and BoltzTraP2 26.3.1"}, "notes": ["A carrier's mass is the harmonic mean over directions.", "The distance to the next band is the least at one k-point, among the states within 0.1 eV of the edge.", "Values are capped at 50 mₑ. A heavier mass is only rough, and the interpolation's noise can make it far too light.", "Coordinates of k are in the reciprocal axes of the conventional cell."], "caution": "Some of these results are doubtful; see the notes after them.", "values": {"electron_mass_mₑ": 12, "electron_masses_by_direction_mₑ": {"along b": 4.5, "at 12° from the normal to the bc plane": 41, "at 12° from c": "over 50"}, "electron_density_of_states_mass_mₑ": 19, "effective_density_of_conduction_states_at_300_K_per_cm3": 2e+21, "conduction_bottom_at": "near k = (0.5, 0.45, 0)", "distance_to_the_next_conduction_band_eV": 0.0, "hole_mass_mₑ": 1.6, "hole_masses_by_direction_mₑ": {"along a": 0.56, "normal to the ab plane": 17, "along b": "over 50"}, "hole_density_of_states_mass_mₑ": 5.7, "effective_density_of_valence_states_at_300_K_per_cm3": 3.4e+20, "valence_top_at": "zone-boundary point k = (0.5, 0, 0)", "distance_to_the_next_valence_band_eV": 0.0}, "structure": {"cell": {"a": 3.044, "b": 5.221, "c": 9.439, "beta": 94.66}, "sites": [["Li", "4e", 0.242, 0.0223, 0.3509], ["Pd", "2a", 0, 0, 0], ["F", "4e", 0.1932, 0.687, 0.6779], ["F", "4e", 0.2441, 0.1691, 0.5715]], "relaxed_in": "r²SCAN", "starting_structure": "a calculated one from the Open Quantum Materials Database"}, "ground_state": {"method": "r²SCAN", "program": "dft", "energy_above_hull_meV_per_atom": 28, "magnetic_order": "none"}, "notes_on_the_results": {"notes": ["Electrons, whose edge lies at a point near k = (0.5, 0.45, 0): 4.46 mₑ along b, 41.0 at 12° from the normal to the bc plane and 84 at 12° from c, with a harmonic mean of 11.5. Their density-of-states mass, with all bands and valleys, is 18.8 mₑ. At the edge's own wavevector, the next band lies 0.02 eV higher. Among the states within 0.1 eV of the edge, that vertical distance falls to zero.", "Holes, whose edge lies at the zone-boundary point k = (0.5, 0, 0): 0.56 mₑ along a, 17.1 normal to the ab plane and 58 along b, with a harmonic mean of 1.62. Their density-of-states mass, with all bands and valleys, is 5.71 mₑ. At the edge's own wavevector, the next band lies 0.10 eV lower. Among the states within 0.1 eV of the edge, that vertical distance falls to zero.", "The gap of these bands, 1.08 eV, is well under HSE06's with spin–orbit coupling, 2.95, so their edges may be other states than the real ones, or have other shapes.", "The remaining notes are on the crystal's structure and ground state.", "In our tests on compounds of Rh, Ir, Pd, Pt or Au with oxygen or a halogen, so narrow a gap in r²SCAN was typically 45 to 65% narrower than HSE06's, which may itself be too wide."], "on_the_method": {"known_error": "We have no test on bands as narrow as its electrons', whose masses depend strongly on the functional, and whose real carriers often hop as small polarons."}}, "run_times": {"this_property": ["r²SCAN single point with band energies, 5 runs (14 atoms, 72 k-points): from 11 s (bands at 259 k-points) to 15 s (bands at 320 k-points) on 16 vCPUs (Intel Xeon), summing to 63 s.", "BoltzTraP2, band interpolation and Boltzmann transport (14 atoms, 4 bands, 627 irreducible k-points): 9 s on 4 vCPUs (AMD EPYC).", "Together these used 17 vCPU-minutes."]}}